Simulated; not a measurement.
{"formula": "NaOsO3", "space_group": "Pnma", "property": "vacancy", "of": {"defect": "Na vacancy", "charge": 0}, "method": {"name": "r²SCAN supercell, relaxed in a fixed cell", "program": "dft", "known_error": "In 25 pure metals the vacancy's energy was 0.3 eV from the measured one on average and up to 1.1 eV off, and five vacancies other than O's in compounds with a gap were 0.2 to 1.1 eV too low; no alloy or metallic compound was checked, and of magnetic compounds only two oxides, whose O vacancies were 0.3 and 0.9 eV too high."}, "notes": ["It is in an antiferromagnetic supercell of 80 atoms that repeats every 10.6 Å.", "In the compound the chemical potential of Na is at most its element's, and wherever it is lower, the vacancy costs less by as much.", "Only the neutral defect was calculated, though in a crystal with a gap a charged one may cost less.", "The values leave out spin–orbit coupling.", "The remaining notes are on the crystal's structure and ground state.", "A real form can lie above another if it is made at high pressure or temperature. DFT can also misrank two forms, as r²SCAN puts rutile above anatase, and hcp Co above bcc.", "With spin–orbit coupling a gap in r²SCAN is usually too narrow, so it needn't be nearer the real one than the gap without.", "The magnetic orders were compared without spin–orbit coupling, which is strong on Os, and can change which is lowest.", "r²SCAN can choose the wrong magnetic order, or give one to a crystal that really has none."], "caution": "Some of these results are doubtful; see the notes after them.", "values": {"formation_energy_with_its_atom_put_in_its_element_eV": 3.21, "the_same_with_no_atom_moved_eV": 3.44, "element_as": "bcc Na (space group Im-3m)", "change_of_net_moment_muB": null}, "structure": {"cell": {"a": 5.376, "b": 7.562, "c": 5.314}, "sites": [["Na", "4c", 0.0387, 0.25, 0.491], ["Os", "4a", 0, 0, 0], ["O", "4c", 0.4869, 0.25, 0.5813], ["O", "8d", 0.2087, 0.5413, 0.7071]], "relaxed_in": "r²SCAN", "starting_structure": "a calculated one from the Materials Project"}, "ground_state": {"method": "r²SCAN", "program": "dft", "energy_above_hull_meV_per_atom": 7, "magnetic_order": "antiferromagnetic"}, "notes_on_the_results": {"notes": ["Relaxing moves the nearest atoms: 8 O by 0.04 Å outwards on average.", "It has no net moment in this cell, where both spins share an odd number of electrons equally, though a lone vacancy would have at least one unpaired. The crystal's gap in r²SCAN is 0.59 eV, and the vacancy leaves 1.0 holes in the valence band or near it.", "Many real oxides, nitrides and halides trap a hole on one or two anions beside a cation's vacancy, and a functional without exact exchange tends to spread it. So such a vacancy's empty levels may lie much deeper in the gap, and nothing here shows that it is a shallow acceptor.", "A learned potential (PET-OMat) gave DFT its first guess, and found no other low minimum by pushing the atoms around this vacancy.", "The remaining notes are on the crystal's structure and ground state.", "The crystal lies 7 meV per atom above another structure of this formula, one from our own calculations in space group P2_1/m.", "Without a U, the gap in r²SCAN of a compound with moments on an open d shell can be several times too narrow."]}, "run_times": {"this_property": ["The learned potential PET-OMat, relaxations of a supercell with a vacancy (79 atoms, 1 defect position): 63 s on 16 vCPUs (AMD EPYC).", "r²SCAN relaxation in a fixed cell, 2 runs (16 k-points, spin-polarised, 5 steps): 87 s (79 atoms) and 2.0 min (80 atoms) on 16 vCPUs (AMD EPYC).", "r²SCAN single point, 5 runs (spin-polarised): from 7 s (20 atoms, 64 k-points) to 2.5 min (79 atoms, 48 k-points) on 16 vCPUs (AMD EPYC), summing to 5.1 min.", "Together these used 2.6 vCPU-hours.", "Its runs, timed or not, include those on the perfect crystal, but not any shared ones behind its element's energy."]}}